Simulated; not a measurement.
{"formula": "Ag6AsCl12", "space_group": "R-3", "property": "Bader charges", "method": {"name": "r²SCAN+rVV10, with Bader's analysis of the density", "program": "our DFT code", "known_error": "In our tests on over 100 crystals, our DFT code's and VASP's mean charges of an element differed by 0.01 e in the median, and by about 0.3 e at most, in perchlorates, where our DFT code's match a calculation with all the electrons."}, "notes": ["A Bader charge is not an oxidation state: in a salt it's usually smaller, and in an alloy it also counts how the atoms share the space.", "Our own script averages the atoms' charges, and gives any maximum of the density on a bond between two like atoms of a non-metal or metalloid to those atoms.", "Electrons between the atoms, as in an electride, count as an atom's unless the density has a maximum there."], "caution": "The crystal's structure or ground state is in some doubt; see the notes after the results.", "structure": {"cell": {"a": 11.216, "c": 12.042}, "sites": [["Ag", "18f", 0.0218, 0.2616, 0.6508], ["As", "3a", 0, 0, 0], ["Cl", "18f", 0.0085, 0.1893, 0.3761], ["Cl", "18f", 0.0041, 0.1805, 0.8788]], "relaxed_in": "r²SCAN+rVV10", "starting_structure": "a calculated one from the Alexandria database"}, "values": {"mean_charges_e": {"Ag": 0.75, "As": 1.37, "Cl": -0.49}, "mean_basin_volumes_Å3": {"Ag": 18.6, "As": 13.6, "Cl": 26.0}}, "ground_state": {"method": "r²SCAN+rVV10", "program": "our DFT code", "energy_above_hull_meV_per_atom": 45, "magnetic_order": "none"}, "notes_on_the_results": {"notes": ["The remaining notes are on the crystal's structure and ground state.", "The crystal's relaxation moved far from the starting structure.", "The crystal's strongest bonds, judged by their lengths, formed layers before its relaxation, and now form a three-dimensional network.", "By the formula's charges, there are holes on its Ag or its anions, which r²SCAN+rVV10 may spread too far. So the real crystal may have moments or a gap, as most other salts with such holes do in our calculations."]}, "run_times": {"this_property": ["Our DFT code, r²SCAN+rVV10 single point with Bader charges (19 atoms, 196 k-points): 24 s on 16 vCPUs (Intel Xeon)."]}}